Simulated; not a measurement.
{"formula": "GaAlSb2", "space_group": "P-4m2", "property": "Seebeck coefficient against doping and temperature", "of": {"carriers": "electrons"}, "method": {"name": "Boltzmann equation at a constant relaxation time, on r²SCAN's bands with spin–orbit coupling and without rVV10", "program": "The DFT code and BoltzTraP2 26.3.1", "known_error": "In our tests on 18 doped crystals with gaps under 1 eV in r²SCAN, it missed 76 measured coefficients by 24 μV/K in the median, and nine in ten by under 100."}, "notes": ["BoltzTraP2 interpolated the bands from 288 k-points that symmetry leaves distinct, and misses further points near the edges by about 1 meV.", "The undoped values hang on the gap, and the coefficient above all on the assumption that electrons and holes have the same relaxation time. At 300 and 600 K they hold only for a perfect crystal, since a real one's defects can outnumber so few carriers. At 300 K the coefficient can be tens of μV/K off, since the sums count no state over 18 kT from the Fermi level.", "Each mass is that of one parabolic band with as many electrons and the same conductivity or Seebeck coefficient. Those are of the electrons alone, and count the undoped crystal's own among them.", "The values without an axis are for grains of all orientations side by side.", "While one sign of carrier conducts, the coefficient depends on how the relaxation time changes with energy, and not on its length. The second set of values has scattering in proportion to the density of states, which in doped crystals missed measurements by more, nearly always falling short, and sometimes had the wrong sign.", "Doping only moves the Fermi level in the static crystal's bands, which is crude at 10²¹ per cm³. Phonon drag and polarons are left out, and whether the crystal can be so doped or so heated isn't calculated.", "The remaining notes are on the crystal's structure and ground state.", "Without spin–orbit coupling, a narrow gap in r²SCAN+rVV10 of a compound of Sb, Te, Hg or Tl can be too wide as well as too narrow.", "With spin–orbit coupling a gap in r²SCAN+rVV10 is usually too narrow, so it needn't be nearer the real one than the gap without."], "caution": "Some of these results are doubtful; see the notes after them.", "structure": {"cell": {"a": 4.338, "c": 6.129}, "sites": [["Ga", "1a", 0, 0, 0], ["Al", "1c", 0.5, 0.5, 0.5], ["Sb", "2g", 0, 0.5, 0.2487]], "relaxed_in": "r²SCAN+rVV10", "starting_structure": "an ordered model of a disordered alloy, made by putting other elements into a structure from the Materials Project or the Crystallography Open Database and relaxing it with the learned potential PET-OMat"}, "values": {"net_doping_per_cm3": [1e+18, 1e+19, 1e+20, 1e+21], "seebeck_coefficient_microvolt_per_K": {"300 K": [-309, -134, -50, null], "600 K": [-409, -226, -104, null], "900 K": [-305, -299, -159, null]}, "seebeck_coefficient_with_scattering_by_density_of_states_microvolt_per_K": {"300 K": [-258, -89, 1, null], "600 K": [-341, -155, -16, null], "900 K": [-314, -204, -45, null]}, "seebeck_coefficient_by_axis_microvolt_per_K": {"a": {"300 K": [-311, -136, -51, null], "600 K": [-412, -229, -106, null], "900 K": [-311, -303, -162, null]}, "c": {"300 K": [-305, -131, -45, null], "600 K": [-402, -218, -99, null], "900 K": [-291, -290, -153, null]}}, "conductivity_over_relaxation_time_1e18_per_ohm_m_s": {"300 K": [0.19, 1.9, 15, null], "600 K": [0.18, 1.7, 14, null], "900 K": [0.28, 1.5, 13, null]}, "conductivity_over_relaxation_time_by_axis_1e18_per_ohm_m_s": {"a": {"300 K": [0.19, 1.9, 16, null], "600 K": [0.18, 1.7, 15, null], "900 K": [0.28, 1.6, 13, null]}, "c": {"300 K": [0.2, 1.9, 13, null], "600 K": [0.18, 1.7, 13, null], "900 K": [0.27, 1.4, 11, null]}}, "undoped_seebeck_coefficient_microvolt_per_K": {"300 K": -414, "600 K": -221, "900 K": -159}, "undoped_seebeck_coefficient_with_scattering_by_density_of_states_microvolt_per_K": {"300 K": -774, "600 K": -418, "900 K": -284}, "undoped_seebeck_coefficient_by_axis_microvolt_per_K": {"a": {"300 K": -407, "600 K": -224, "900 K": -167}, "c": {"300 K": -427, "600 K": -214, "900 K": -142}}, "undoped_conductivity_over_relaxation_time_1e18_per_ohm_m_s": {"300 K": 2.8e-05, "600 K": 0.018, "900 K": 0.21}, "undoped_conductivity_over_relaxation_time_by_axis_1e18_per_ohm_m_s": {"a": {"300 K": 2.8e-05, "600 K": 0.018, "900 K": 0.21}, "c": {"300 K": 2.8e-05, "600 K": 0.018, "900 K": 0.2}}, "undoped_carriers_of_each_sign_per_cm3": {"300 K": 100000000000000.0, "600 K": 7.1e+16, "900 K": 9.2e+17}, "fermi_level_above_the_conduction_band_bottom_eV": {"300 K": [-0.03, 0.06, 0.26, null], "600 K": [-0.11, 0.02, 0.23, null], "900 K": [-0.2, -0.05, 0.19, null]}, "conductivity_mass_in_electron_masses": {"300 K": [0.14, 0.15, 0.19, null], "600 K": [0.16, 0.16, 0.2, null], "900 K": [0.18, 0.19, 0.22, null]}, "seebeck_mass_in_electron_masses": {"300 K": [0.24, 0.24, 0.36, null], "600 K": [0.27, 0.28, 0.41, null], "900 K": [0.34, 0.35, 0.48, null]}, "highest_power_factor_over_relaxation_time_1e10_W_per_m_K2_s": {"300 K": 7.5, "600 K": 29, "900 K": 62}, "doping_at_that_power_factor_per_cm3": {"300 K": 6e+20, "600 K": 7e+20, "900 K": 8e+20}, "seebeck_coefficient_at_that_power_factor_microvolt_per_K": {"300 K": -36, "600 K": -68, "900 K": -96}, "with_a_coefficient_of_at_least_100_microvolt_per_K": {"highest_power_factor_over_relaxation_time_1e10_W_per_m_K2_s": {"300 K": 3.4, "600 K": 16, "900 K": 60}, "doping_at_that_power_factor_per_cm3": {"300 K": 1e+19, "600 K": 1e+20, "900 K": 7e+20}, "seebeck_coefficient_at_that_power_factor_microvolt_per_K": {"300 K": -125, "600 K": -101, "900 K": -100}}, "gap_of_these_bands_eV": 0.56}, "ground_state": {"method": "r²SCAN+rVV10", "program": "dft", "energy_above_hull_meV_per_atom": 4, "magnetic_order": "none"}, "notes_on_the_results": {"notes": ["The undoped crystal's own electrons and holes change the coefficient by 10 μV/K or more up to 10¹⁸ per cm³ at 900 K, and the second set's often at heavier doping and lower temperature too. Those values hang on the gap, and on giving electrons and holes the same relaxation time. r²SCAN usually makes a gap too narrow. HSE06 gives these bands a gap of 0.86 eV.", "The bands have a gap of 0.56 eV, against a gap of 0.77 eV without spin–orbit coupling.", "Within 0.3 eV of their bottom, the conduction bands have minima at R (2 valleys), at Γ (one valley, 0.16 eV higher) and at M (one valley, 0.29 eV higher). Valleys with a barrier of under 15 meV between them count as one.", "A null Seebeck coefficient at one doping is where the Fermi level would lie over 0.5 eV beyond the gap, which wasn't calculated.", "The highest power factor is sought among the dopings of 10¹⁷ to 10²¹ per cm³ that give the coefficient the carriers' own sign, and leave the Fermi level within 0.5 eV of the gap. At 300, 600 and 900 K it is still rising at one of those limits. At 300, 600 and 900 K its coefficient is under 100 μV/K in size, so the carriers' own conduction of heat would leave a poor thermoelectric."]}, "run_times": {"this_property": ["r²SCAN single point, 2 runs (4 atoms): 5 s (72 k-points) and 13 s (360 k-points) on 4 vCPUs.", "r²SCAN single point with band energies, 4 runs (4 atoms, 245 k-points): from 7 s (bands at 7 k-points) to 17 s (bands at 100 k-points) on 4 vCPUs, summing to 45 s.", "r²SCAN+SOC single point with band energies, 2 runs (4 atoms, 150 k-points): 16 s (bands at 46 k-points) and 18 s (bands at 48 k-points) on 4 vCPUs (Intel Xeon).", "r²SCAN+SOC single point with band energies, 2 runs (4 atoms, 150 k-points): 7 s (bands at 102 k-points) and 12 s (bands at 124 k-points) on 16 vCPUs (AMD EPYC).", "BoltzTraP2, band interpolation and Boltzmann transport (4 atoms, 14 bands, 288 irreducible k-points): 21 s on 4 vCPUs (AMD EPYC).", "BoltzTraP2, band interpolation and search for valleys (4 atoms, 14 bands, 288 irreducible k-points): 15 s on 4 vCPUs (AMD EPYC).", "Together these used 14 vCPU-minutes."]}}